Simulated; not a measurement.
{"pair": "Si–Cr", "atomic_numbers": [14, 24], "series": ["Short-range repulsion between Si and another atom", "Short-range repulsion between Cr and another atom"], "about": "The energy of two neutral atoms as they're pushed together, over that of the separate atoms in the same method. It sets how an ion scatters and slows in plasma etching, sputtering and implantation. Each value is that of the lowest electronic state found with the nuclei at rest. A real collision can be too fast to stay in that state, and can eject electrons, and in a solid the neighbours change the last few eV.", "method": "All-electron calculations in PySCF, spin-unrestricted, with scalar relativity (spin-free X2C), Gaussian nuclei, density fitting and no spin–orbit coupling. The basis is Dyall's uncontracted all-electron triple-zeta one, to which we added even-tempered diffuse functions, and d and f functions in its gaps. It has no counterpoise correction. Of the functionals, r²SCAN is the main one, and only ωB97M-V has a term for dispersion.", "search": "At each distance r²SCAN searched the spins and the numbers of filled σ, π, δ and φ orbitals, in the like double-zeta basis, with real orbitals and the symmetry C2v. It moved one electron at a time, tried the neighbouring distances' configurations and orbitals, and tried opposite spins on the two atoms. The other methods ranked up to twelve of its configurations within 2 eV of its lowest, in that basis. Its own lowest few and each of theirs were then run in the triple-zeta basis, where each method gives its lowest. They all start from r²SCAN's orbitals, so they can miss a state that it puts higher or lacks, as where Hartree–Fock would part the two spins further, or slide into another of the same symmetry. No solution's stability was tested, so one may be a saddle point, and too high. For each free atom, up to eight within 2 eV were run in every method. A d-block atom was also run from every high-spin filling of its s and d orbitals, and of their hybrids. Under about 100 eV, Hartree–Fock then made a like search of its own for the pair, and gives the lower of its two results. MP2 and CCSD(T) weren't run on that search's states.", "correlated_methods": "CCSD(T) is unrestricted MP2 in the triple-zeta basis, plus the difference between CCSD(T) and MP2 in the double-zeta one, without its highest empty orbitals. For the pair it's the lowest over the configurations that are lowest in r²SCAN, ωB97M-V or MP2. A run with an amplitude over 0.6 has broken down, and isn't counted, for the pair or for an atom. CCSD(T) also needs the same Hartree–Fock determinant in both bases. So under 100 eV it isn't given where a jump in the difference between their MP2 correlation energies suggests otherwise, as at about 0.2% of points. MP2 and CCSD(T) correlate the outer 36 of the 38 electrons, and are given only at distances where a gap still lies between those and the rest. In MP2 tests of four heavy pairs that freeze shallow shells, that raised the repulsion by up to 4% at 20 to 110 eV, and by up to 16% at a few eV.", "formulas": "ZBL, Kr–C and Molière aren't calculations of this pair. They're the general screened Coulomb formulas that simulators of sputtering and implantation use, with the last two on Firsov's screening length, as in SDTrimSP's manual (Mutzke et al., report IPP 2019-02).", "numerical_checks": "A sample of 89 pairs was searched again, about twice as widely. Atoms with open d shells are the hardest to search, and there is one such atom in 39 of those pairs, and two in 14. Of the sample's 1845 distances, the second search was over 0.05 eV lower at 5 (at worst by 0.08 eV, for Mg–La at 2.2 Å, or 4% of its energy of 2.11 eV), and the first at 4 (at worst by 0.12 eV, for Br–Zr at 2 Å, or 7.1% of its energy of -1.67 eV). At 24 test geometries of 12 pairs, a much finer grid, exact integrals on the same density, and dropping fewer nearly dependent functions each moved r²SCAN's repulsion by at most 0.004 eV, and at most 0.7%.", "lab_check": "This sort of pair hasn't been checked against measurements, which we have only for pairs of noble gases. Pairs of noble gases missed our check against 26 curves of 14 pairs, which were fitted to the scattering of fast beams between 1954 and 1974, and mostly come from one review (Leonas, Sov. Phys. Usp. 15, 266 (1973)). At the middles of those curves, from 0.4 to 78 eV, r²SCAN's closest approach is off by a mean 5.4% (the mark was 5%, the signed mean is +3.7% and the worst 13%), CCSD(T)'s by 5.4% and the ZBL formula's by 9.7%. In its changes between pairs, of a mean 0.61 Å, r²SCAN is off by 21% (the mark was a third), with the right sign in 219 of the 222 over 0.1 Å.", "doubts": ["Some of these results are doubtful; see the notes after them."], "free_atoms_in_r²SCAN": {"Si": {"spin": 2, "highest_filled_level_eV": -4.9}, "Cr": {"spin": 6, "highest_filled_level_eV": -3.82}}, "energies_eV": [{"distance_Å": 0.15, "r²SCAN": 11459.6, "LDA": 11443.8, "PBE0": 11457.5, "ωB97M-V": 11461.1, "Hartree–Fock": 11468.0, "MP2": 11459.2, "CCSD(T)": 11460.0, "ZBL": 11321.6, "Kr–C": 11525.7, "Molière": 11053.4}, {"distance_Å": 0.2, "r²SCAN": 6553.9, "LDA": 6539.8, "PBE0": 6551.6, "ωB97M-V": 6554.4, "Hartree–Fock": 6559.8, "MP2": 6552.1, "CCSD(T)": 6552.8, "ZBL": 6523.5, "Kr–C": 6709.5, "Molière": 6476.7}, {"distance_Å": 0.25, "r²SCAN": 4173.2, "LDA": 4159.8, "PBE0": 4170.6, "ωB97M-V": 4173.2, "Hartree–Fock": 4178.6, "MP2": 4171.4, "CCSD(T)": 4172.1, "ZBL": 4081.3, "Kr–C": 4258.6, "Molière": 4170.0}, {"distance_Å": 0.3, "r²SCAN": 2806.4, "LDA": 2795.4, "PBE0": 2804.7, "ωB97M-V": 2806.8, "Hartree–Fock": 2812.9, "MP2": 2806.0, "CCSD(T)": 2807.0, "ZBL": 2698.5, "Kr–C": 2858.5, "Molière": 2862.8}, {"distance_Å": 0.35, "r²SCAN": 1901.2, "LDA": 1892.0, "PBE0": 1899.8, "ωB97M-V": 1901.1, "Hartree–Fock": 1906.0, "MP2": 1899.7, "CCSD(T)": 1900.6, "ZBL": 1858.4, "Kr–C": 1995.6, "Molière": 2057.4}, {"distance_Å": 0.4, "r²SCAN": 1327.5, "LDA": 1319.6, "PBE0": 1326.4, "ωB97M-V": 1327.3, "Hartree–Fock": 1332.2, "MP2": 1325.7, "CCSD(T)": 1326.6, "ZBL": 1321.3, "Kr–C": 1435.0, "Molière": 1528.8}, {"distance_Å": 0.45, "r²SCAN": 957.5, "LDA": 950.2, "PBE0": 956.7, "ωB97M-V": 957.2, "Hartree–Fock": 962.7, "MP2": 956.0, "CCSD(T)": 956.8, "ZBL": 963.9, "Kr–C": 1056.2, "Molière": 1164.5}, {"distance_Å": 0.5, "r²SCAN": 710.7, "LDA": 703.5, "PBE0": 710.1, "ωB97M-V": 710.4, "Hartree–Fock": 717.3, "MP2": 709.7, "CCSD(T)": 710.6, "ZBL": 718.3, "Kr–C": 792.5, "Molière": 903.8}, {"distance_Å": 0.6, "r²SCAN": 420.5, "LDA": 413.7, "PBE0": 420.2, "ωB97M-V": 420.2, "Hartree–Fock": 429.2, "MP2": 418.5, "CCSD(T)": 420.6, "ZBL": 419.6, "Kr–C": 467.2, "Molière": 566.6}, {"distance_Å": 0.7, "r²SCAN": 267.1, "LDA": 261.8, "PBE0": 266.9, "ωB97M-V": 267.0, "Hartree–Fock": 272.6, "MP2": 267.5, "CCSD(T)": 267.8, "ZBL": 258.0, "Kr–C": 289.2, "Molière": 368.4}, {"distance_Å": 0.8, "r²SCAN": 169.9, "LDA": 165.4, "PBE0": 169.8, "ωB97M-V": 169.7, "Hartree–Fock": 174.6, "MP2": 169.4, "CCSD(T)": 170.2, "ZBL": 164.9, "Kr–C": 185.9, "Molière": 245.4}, {"distance_Å": 0.9, "r²SCAN": 103.8, "LDA": 100.3, "PBE0": 104.0, "ωB97M-V": 103.9, "Hartree–Fock": 108.7, "MP2": 102.6, "CCSD(T)": 104.1, "ZBL": 108.5, "Kr–C": 123.1, "Molière": 166.4}, {"distance_Å": 1.0, "r²SCAN": 63.49, "LDA": 60.52, "PBE0": 63.72, "ωB97M-V": 63.53, "Hartree–Fock": 68.12, "MP2": 62.65, "CCSD(T)": 63.81, "ZBL": 73.15, "Kr–C": 83.44, "Molière": 114.3}, {"distance_Å": 1.1, "r²SCAN": 39.53, "LDA": 36.8, "PBE0": 39.83, "ωB97M-V": 39.43, "Hartree–Fock": 44.39, "MP2": 39.12, "CCSD(T)": 39.79, "ZBL": 50.29, "Kr–C": 57.63, "Molière": 79.32}, {"distance_Å": 1.2, "r²SCAN": 24.58, "LDA": 22.45, "PBE0": 25.01, "ωB97M-V": 24.76, "Hartree–Fock": 28.98, "MP2": 25.31, "CCSD(T)": 25.06, "ZBL": 35.17, "Kr–C": 40.39, "Molière": 55.52}, {"distance_Å": 1.3, "r²SCAN": 15.31, "LDA": 13.6, "PBE0": 15.75, "ωB97M-V": 15.64, "Hartree–Fock": 19.39, "MP2": 16.32, "CCSD(T)": 15.78, "ZBL": 24.97, "Kr–C": 28.65, "Molière": 39.13}, {"distance_Å": 1.4, "r²SCAN": 9.401, "LDA": 7.823, "PBE0": 9.842, "ωB97M-V": 9.762, "Hartree–Fock": 13.22, "MP2": 10.51, "CCSD(T)": 9.849, "ZBL": 17.97, "Kr–C": 20.51, "Molière": 27.75}, {"distance_Å": 1.5, "r²SCAN": 5.516, "LDA": 4.031, "PBE0": 5.953, "ωB97M-V": 5.917, "Hartree–Fock": 9.094, "MP2": 6.669, "CCSD(T)": 5.946, "ZBL": 13.1, "Kr–C": 14.8, "Molière": 19.78}, {"distance_Å": 1.6, "r²SCAN": 2.917, "LDA": 1.517, "PBE0": 3.342, "ωB97M-V": 3.358, "Hartree–Fock": 6.236, "MP2": 2.841, "CCSD(T)": 3.327, "ZBL": 9.661, "Kr–C": 10.75, "Molière": 14.16}, {"distance_Å": 1.8, "r²SCAN": 0.025, "LDA": -1.156, "PBE0": 0.405, "ωB97M-V": 0.513, "Hartree–Fock": 2.755, "MP2": 1.051, "CCSD(T)": 0.416, "ZBL": 5.424, "Kr–C": 5.76, "Molière": 7.34}, {"distance_Å": 2.0, "r²SCAN": -1.167, "LDA": -2.056, "PBE0": -0.846, "ωB97M-V": -0.706, "Hartree–Fock": 0.968, "MP2": -0.266, "CCSD(T)": -0.752, "ZBL": 3.162, "Kr–C": 3.134, "Molière": 3.852}], "closest_approach": {"about": "The turning point of a head-on collision with that energy in the centre-of-mass frame, by interpolating each method's energies.", "values": [{"energy_eV": 1, "distance_Å": {"r²SCAN": 1.711, "LDA": 1.627, "PBE0": 1.743, "ωB97M-V": 1.752, "Hartree–Fock": 1.994, "MP2": 1.806, "CCSD(T)": 1.743, "ZBL": 2.469, "Kr–C": 2.386, "Molière": 2.428}, "formulas'_errors_in_%_of_r²SCAN's_distance": {"ZBL": 44.3, "Kr–C": 39.4, "Molière": 41.9}, "of_the_methods_but_Hartree–Fock": {"spread_in_%_of_r²SCAN's_distance": 10.5, "against_ZBL": "all stop the atoms closer together"}}, {"energy_eV": 3, "distance_Å": {"r²SCAN": 1.596, "LDA": 1.536, "PBE0": 1.616, "ωB97M-V": 1.618, "Hartree–Fock": 1.781, "MP2": 1.592, "CCSD(T)": 1.616, "ZBL": 2.02, "Kr–C": 2.015, "Molière": 2.078}, "formulas'_errors_in_%_of_r²SCAN's_distance": {"ZBL": 26.6, "Kr–C": 26.2, "Molière": 30.2}, "of_the_methods_but_Hartree–Fock": {"spread_in_%_of_r²SCAN's_distance": 5.1, "against_ZBL": "all stop the atoms closer together"}}, {"energy_eV": 10, "distance_Å": {"r²SCAN": 1.388, "LDA": 1.357, "PBE0": 1.397, "ωB97M-V": 1.395, "Hartree–Fock": 1.475, "MP2": 1.412, "CCSD(T)": 1.397, "ZBL": 1.588, "Kr–C": 1.623, "Molière": 1.705}, "formulas'_errors_in_%_of_r²SCAN's_distance": {"ZBL": 14.5, "Kr–C": 17.0, "Molière": 22.9}, "of_the_methods_but_Hartree–Fock": {"spread_in_%_of_r²SCAN's_distance": 3.9, "against_ZBL": "all stop the atoms closer together"}}, {"energy_eV": 30, "distance_Å": {"r²SCAN": 1.158, "LDA": 1.141, "PBE0": 1.161, "ωB97M-V": 1.159, "Hartree–Fock": 1.192, "MP2": 1.161, "CCSD(T)": 1.161, "ZBL": 1.246, "Kr–C": 1.286, "Molière": 1.377}, "formulas'_errors_in_%_of_r²SCAN's_distance": {"ZBL": 7.6, "Kr–C": 11.1, "Molière": 18.9}, "of_the_methods_but_Hartree–Fock": {"spread_in_%_of_r²SCAN's_distance": 1.7, "against_ZBL": "all stop the atoms closer together"}}, {"energy_eV": 100, "distance_Å": {"r²SCAN": 0.908, "LDA": 0.901, "PBE0": 0.908, "ωB97M-V": 0.908, "Hartree–Fock": 0.918, "MP2": 0.905, "CCSD(T)": 0.908, "ZBL": 0.92, "Kr–C": 0.953, "Molière": 1.036}, "formulas'_errors_in_%_of_r²SCAN's_distance": {"ZBL": 1.4, "Kr–C": 5.0, "Molière": 14.2}, "of_the_methods_but_Hartree–Fock": {"spread_in_%_of_r²SCAN's_distance": 0.8, "against_ZBL": "all stop the atoms closer together"}}, {"energy_eV": 300, "distance_Å": {"r²SCAN": 0.674, "LDA": 0.67, "PBE0": 0.674, "ωB97M-V": 0.674, "Hartree–Fock": 0.679, "MP2": 0.674, "CCSD(T)": 0.675, "ZBL": 0.668, "Kr–C": 0.692, "Molière": 0.75}, "formulas'_errors_in_%_of_r²SCAN's_distance": {"ZBL": -0.9, "Kr–C": 2.7, "Molière": 11.3}, "of_the_methods_but_Hartree–Fock": {"spread_in_%_of_r²SCAN's_distance": 0.7, "against_ZBL": "all stop the atoms farther apart"}}, {"energy_eV": 1000, "distance_Å": {"r²SCAN": 0.4431, "LDA": 0.4419, "PBE0": 0.4429, "ωB97M-V": 0.443, "Hartree–Fock": 0.4439, "MP2": 0.4428, "CCSD(T)": 0.443, "ZBL": 0.444, "Kr–C": 0.4593, "Molière": 0.4797}, "formulas'_errors_in_%_of_r²SCAN's_distance": {"ZBL": 0.2, "Kr–C": 3.7, "Molière": 8.3}, "of_the_methods_but_Hartree–Fock": {"spread_in_%_of_r²SCAN's_distance": 0.3, "against_ZBL": "all stop the atoms closer together"}}, {"energy_eV": 3000, "distance_Å": {"r²SCAN": 0.2914, "LDA": 0.291, "PBE0": 0.2914, "ωB97M-V": 0.2915, "Hartree–Fock": 0.2917, "MP2": 0.2914, "CCSD(T)": 0.2915, "ZBL": 0.2867, "Kr–C": 0.2936, "Molière": 0.2934}, "formulas'_errors_in_%_of_r²SCAN's_distance": {"ZBL": -1.6, "Kr–C": 0.8, "Molière": 0.7}, "of_the_methods_but_Hartree–Fock": {"spread_in_%_of_r²SCAN's_distance": 0.2, "against_ZBL": "all stop the atoms farther apart"}}]}, "momentum_transfer_cross_section": {"about": "The classical scattering integral of 1 − cos θ over the impact area, at that energy in the centre-of-mass frame, by our own quadrature. A calculated curve counts only where it's positive, so the pair's attraction is left out. The nuclear stopping is the energy that the moving atom loses to one at rest, integrated over the impact area, and so is that area times half its loss in a head-on collision. It's for the elements' mean masses, and leaves out electronic stopping.", "values": [{"energy_eV": 100, "area_Å²": {"r²SCAN": 3.03, "LDA": 2.98, "PBE0": 3.03, "ωB97M-V": 3.03, "MP2": 3.01, "CCSD(T)": 3.04, "ZBL": 3.23, "Kr–C": 3.46, "Molière": 4.06}, "formulas'_errors_in_%_of_r²SCAN's_area": {"ZBL": 6.4, "Kr–C": 14.2, "Molière": 33.9}, "nuclear_stopping": {"Si on Cr": {"energy_in_the_laboratory_eV": 154, "eV_Å²": {"r²SCAN": 213.0, "ZBL": 226.0}}, "Cr on Si": {"energy_in_the_laboratory_eV": 285, "eV_Å²": {"r²SCAN": 394.0, "ZBL": 419.0}}}}, {"energy_eV": 300, "area_Å²": {"r²SCAN": 1.8, "LDA": 1.78, "PBE0": 1.8, "ωB97M-V": 1.8, "MP2": 1.8, "CCSD(T)": 1.8, "ZBL": 1.77, "Kr–C": 1.9, "Molière": 2.25}, "formulas'_errors_in_%_of_r²SCAN's_area": {"ZBL": -2.0, "Kr–C": 5.3, "Molière": 24.8}, "nuclear_stopping": {"Si on Cr": {"energy_in_the_laboratory_eV": 462, "eV_Å²": {"r²SCAN": 379.0, "ZBL": 372.0}}, "Cr on Si": {"energy_in_the_laboratory_eV": 855, "eV_Å²": {"r²SCAN": 702.0, "ZBL": 688.0}}}}, {"energy_eV": 1000, "area_Å²": {"r²SCAN": 0.825, "LDA": 0.819, "PBE0": 0.825, "ωB97M-V": 0.825, "MP2": 0.824, "CCSD(T)": 0.825, "ZBL": 0.821, "Kr–C": 0.881, "Molière": 1.0}, "formulas'_errors_in_%_of_r²SCAN's_area": {"ZBL": -0.5, "Kr–C": 6.7, "Molière": 21.2}, "nuclear_stopping": {"Si on Cr": {"energy_in_the_laboratory_eV": 1540, "eV_Å²": {"r²SCAN": 579.0, "ZBL": 576.0}}, "Cr on Si": {"energy_in_the_laboratory_eV": 2851, "eV_Å²": {"r²SCAN": 1070.0, "ZBL": 1070.0}}}}, {"energy_eV": 3000, "area_Å²": {"r²SCAN": 0.371, "LDA": 0.37, "PBE0": 0.371, "ωB97M-V": 0.371, "MP2": 0.371, "CCSD(T)": 0.371, "ZBL": 0.364, "Kr–C": 0.387, "Molière": 0.405}, "formulas'_errors_in_%_of_r²SCAN's_area": {"ZBL": -1.8, "Kr–C": 4.3, "Molière": 9.0}, "nuclear_stopping": {"Si on Cr": {"energy_in_the_laboratory_eV": 4620, "eV_Å²": {"r²SCAN": 781.0, "ZBL": 767.0}}, "Cr on Si": {"energy_in_the_laboratory_eV": 8554, "eV_Å²": {"r²SCAN": 1450.0, "ZBL": 1420.0}}}}]}, "electronic_states": {"about": "In r²SCAN. The screening is the energy as a share of the bare nuclei's repulsion. The spin is the excess of electrons with one spin over those with the other, or 2S. Where S² is well over S(S + 1), the determinant mixes several spin states, and its spin needn't be the true ground state's. Other methods' spins are given where their lowest configuration's differs. A dipole is positive if the second atom's end is. The next configuration's energy is over the lowest's, and is given only where one that was run lies within 1 eV. It has to differ in its numbers of σ, π, δ or φ electrons, or of doubly filled orbitals.", "values": [{"distance_Å": 0.15, "screening": 0.355, "electrons": "18 σ, 16 π, 4 δ", "spin": 0, "S²": 0.0, "highest_filled_level_eV": -8.08, "dipole_D": -0.75, "starts_tried": 4}, {"distance_Å": 0.2, "screening": 0.271, "electrons": "18 σ, 16 π, 4 δ", "spin": 0, "S²": 0.0, "highest_filled_level_eV": -6.73, "dipole_D": -0.48, "starts_tried": 7}, {"distance_Å": 0.25, "screening": 0.216, "electrons": "18 σ, 16 π, 4 δ", "spin": 0, "S²": 0.0, "highest_filled_level_eV": -5.74, "dipole_D": -1.06, "starts_tried": 8}, {"distance_Å": 0.3, "screening": 0.174, "electrons": "19 σ, 15 π, 4 δ", "spin": 2, "S²": 2.01, "highest_filled_level_eV": -4.8, "dipole_D": 1.01, "spin_in_other_methods": {"ωB97M-V": 0, "MP2": 0}, "next_configuration_eV": 0.24, "starts_tried": 13}, {"distance_Å": 0.35, "screening": 0.138, "electrons": "18 σ, 16 π, 4 δ", "spin": 0, "S²": 0.0, "highest_filled_level_eV": -4.51, "dipole_D": 6.54, "spin_in_other_methods": {"Hartree–Fock": 2}, "next_configuration_eV": 0.42, "starts_tried": 7}, {"distance_Å": 0.4, "screening": 0.11, "electrons": "18 σ, 16 π, 4 δ", "spin": 0, "S²": 0.0, "highest_filled_level_eV": -5.09, "dipole_D": 6.17, "starts_tried": 7}, {"distance_Å": 0.45, "screening": 0.0891, "electrons": "18 σ, 16 π, 4 δ", "spin": 0, "S²": 0.0, "highest_filled_level_eV": -5.7, "dipole_D": 5.36, "starts_tried": 7}, {"distance_Å": 0.5, "screening": 0.0734, "electrons": "18 σ, 16 π, 4 δ", "spin": 0, "S²": 0.0, "highest_filled_level_eV": -6.08, "dipole_D": 4.26, "starts_tried": 8}, {"distance_Å": 0.6, "screening": 0.0521, "electrons": "18 σ, 16 π, 4 δ", "spin": 0, "S²": 0.0, "highest_filled_level_eV": -6.0, "dipole_D": 2.32, "spin_in_other_methods": {"Hartree–Fock": 2}, "starts_tried": 12}, {"distance_Å": 0.7, "screening": 0.0386, "electrons": "18 σ, 16 π, 4 δ", "spin": 0, "S²": 1.11, "highest_filled_level_eV": -5.11, "dipole_D": 1.52, "spin_in_other_methods": {"MP2": 2}, "next_configuration_eV": 0.43, "starts_tried": 22}, {"distance_Å": 0.8, "screening": 0.0281, "electrons": "18 σ, 16 π, 4 δ", "spin": 0, "S²": 0.92, "highest_filled_level_eV": -3.95, "dipole_D": 1.44, "spin_in_other_methods": {"PBE0": 2, "ωB97M-V": 2, "Hartree–Fock": 4, "MP2": 2, "CCSD(T)": 2}, "next_configuration_eV": 0.08, "starts_tried": 27}, {"distance_Å": 0.9, "screening": 0.0193, "electrons": "19 σ, 16 π, 3 δ", "spin": 2, "S²": 2.01, "highest_filled_level_eV": -3.63, "dipole_D": 2.14, "spin_in_other_methods": {"Hartree–Fock": 4, "MP2": 0}, "next_configuration_eV": 0.44, "starts_tried": 27}, {"distance_Å": 1.0, "screening": 0.0131, "electrons": "19 σ, 16 π, 3 δ", "spin": 2, "S²": 2.01, "highest_filled_level_eV": -2.89, "dipole_D": 2.54, "spin_in_other_methods": {"PBE0": 4, "ωB97M-V": 4, "Hartree–Fock": 4}, "next_configuration_eV": 0.06, "starts_tried": 20}, {"distance_Å": 1.1, "screening": 0.00899, "electrons": "19 σ, 17 π, 2 δ", "spin": 4, "S²": 6.01, "highest_filled_level_eV": -3.22, "dipole_D": 2.49, "spin_in_other_methods": {"LDA": 2, "ωB97M-V": 2, "MP2": 2, "CCSD(T)": 2}, "next_configuration_eV": 0.07, "starts_tried": 18}, {"distance_Å": 1.2, "screening": 0.0061, "electrons": "20 σ, 16 π, 2 δ", "spin": 4, "S²": 6.05, "highest_filled_level_eV": -3.65, "dipole_D": -0.96, "spin_in_other_methods": {"LDA": 2, "ωB97M-V": 2, "CCSD(T)": 2}, "next_configuration_eV": 0.32, "starts_tried": 36}, {"distance_Å": 1.3, "screening": 0.00411, "electrons": "20 σ, 16 π, 2 δ", "spin": 4, "S²": 6.06, "highest_filled_level_eV": -3.95, "dipole_D": -0.15, "starts_tried": 33}, {"distance_Å": 1.4, "screening": 0.00272, "electrons": "20 σ, 16 π, 2 δ", "spin": 4, "S²": 6.09, "highest_filled_level_eV": -4.2, "dipole_D": 0.47, "starts_tried": 32}, {"distance_Å": 1.5, "screening": 0.00171, "electrons": "20 σ, 16 π, 2 δ", "spin": 4, "S²": 6.15, "highest_filled_level_eV": -4.41, "dipole_D": 0.98, "starts_tried": 30}, {"distance_Å": 1.6, "screening": 0.000965, "electrons": "20 σ, 16 π, 2 δ", "spin": 4, "S²": 6.24, "highest_filled_level_eV": -4.59, "dipole_D": 1.43, "spin_in_other_methods": {"MP2": 2}, "starts_tried": 29}, {"distance_Å": 1.8, "screening": 9.42e-06, "electrons": "20 σ, 16 π, 2 δ", "spin": 4, "S²": 6.6, "highest_filled_level_eV": -4.85, "dipole_D": 2.19, "next_configuration_eV": 0.85, "starts_tried": 32}, {"distance_Å": 2.0, "screening": -0.000482, "electrons": "20 σ, 16 π, 2 δ", "spin": 4, "S²": 7.04, "highest_filled_level_eV": -4.6, "dipole_D": 2.81, "next_configuration_eV": 0.31, "starts_tried": 33}]}, "convergence_with_the_basis": [{"distance_Å": 0.3, "r²SCAN_eV": {"double_zeta": 2836.3, "triple_zeta": 2806.4, "quadruple_zeta": 2804.8}, "triple_over_quadruple_in_%": 0.1}, {"distance_Å": 0.7, "r²SCAN_eV": {"double_zeta": 271.0, "triple_zeta": 267.1, "quadruple_zeta": 266.8}, "triple_over_quadruple_in_%": 0.1}, {"distance_Å": 1.2, "r²SCAN_eV": {"double_zeta": 24.75, "triple_zeta": 24.58, "quadruple_zeta": 24.56}, "triple_over_quadruple_in_%": 0.1}, {"distance_Å": 1.6, "r²SCAN_eV": {"double_zeta": 2.929, "triple_zeta": 2.917, "quadruple_zeta": 2.903}, "triple_over_quadruple_in_%": 0.5}], "against_VASP": {"about": "How close VASP's PAW files can come. These are other runs than those above: r²SCAN without spin and with Fermi smearing of 0.3 eV, for the pair and its atoms, so that both codes treat spin and occupations alike. The values are free energies. VASP had its PBE-made files, a cubic box of 11 Å and the stated cutoff. Its error is against PySCF with all electrons, and includes those of its frozen cores, its overlapping spheres, its cutoff and its box, and that of PySCF's basis. The box's reached 3.5% in tests with Cs, at 3 eV. VASP's error is given as a percentage only where the all-electron repulsion is over 3 eV. A null is a run that didn't converge or finish, as VASP's may not where its spheres overlap far.", "values": [{"distance_Å": 0.7, "all_electrons_eV": 262.6, "VASP_eV": {"Si and Cr at 400 eV": 64.03, "Si and Cr_pv at 400 eV": 107.8, "Si_sv_GW and Cr_sv_GW at 900 eV": 362.5}, "error_in_%": {"Si and Cr at 400 eV": -75.6, "Si and Cr_pv at 400 eV": -59.0, "Si_sv_GW and Cr_sv_GW at 900 eV": 38.0}}, {"distance_Å": 0.8, "all_electrons_eV": 164.9, "VASP_eV": {"Si and Cr at 400 eV": 42.84, "Si and Cr_pv at 400 eV": 68.01, "Si_sv_GW and Cr_sv_GW at 900 eV": 199.6}, "error_in_%": {"Si and Cr at 400 eV": -74.0, "Si and Cr_pv at 400 eV": -58.8, "Si_sv_GW and Cr_sv_GW at 900 eV": 21.0}}, {"distance_Å": 0.9, "all_electrons_eV": 99.13, "VASP_eV": {"Si and Cr at 400 eV": 30.43, "Si and Cr_pv at 400 eV": 45.44, "Si_sv_GW and Cr_sv_GW at 900 eV": 112.7}, "error_in_%": {"Si and Cr at 400 eV": -69.3, "Si and Cr_pv at 400 eV": -54.2, "Si_sv_GW and Cr_sv_GW at 900 eV": 13.7}}, {"distance_Å": 1.0, "all_electrons_eV": 59.04, "VASP_eV": {"Si and Cr at 400 eV": 22.44, "Si and Cr_pv at 400 eV": 31.69, "Si_sv_GW and Cr_sv_GW at 900 eV": 64.95}, "error_in_%": {"Si and Cr at 400 eV": -62.0, "Si and Cr_pv at 400 eV": -46.3, "Si_sv_GW and Cr_sv_GW at 900 eV": 10.0}}, {"distance_Å": 1.1, "all_electrons_eV": 35.27, "VASP_eV": {"Si and Cr at 400 eV": 16.7, "Si and Cr_pv at 400 eV": 22.45, "Si_sv_GW and Cr_sv_GW at 900 eV": 37.66}, "error_in_%": {"Si and Cr at 400 eV": -52.6, "Si and Cr_pv at 400 eV": -36.4, "Si_sv_GW and Cr_sv_GW at 900 eV": 6.8}}, {"distance_Å": 1.2, "all_electrons_eV": 21.0, "VASP_eV": {"Si and Cr at 400 eV": 12.17, "Si and Cr_pv at 400 eV": 15.64, "Si_sv_GW and Cr_sv_GW at 900 eV": 21.85}, "error_in_%": {"Si and Cr at 400 eV": -42.0, "Si and Cr_pv at 400 eV": -25.5, "Si_sv_GW and Cr_sv_GW at 900 eV": 4.0}}, {"distance_Å": 1.3, "all_electrons_eV": 12.16, "VASP_eV": {"Si and Cr at 400 eV": 8.344, "Si and Cr_pv at 400 eV": 10.32, "Si_sv_GW and Cr_sv_GW at 900 eV": 12.46}, "error_in_%": {"Si and Cr at 400 eV": -31.4, "Si and Cr_pv at 400 eV": -15.1, "Si_sv_GW and Cr_sv_GW at 900 eV": 2.5}}, {"distance_Å": 1.4, "all_electrons_eV": 6.371, "VASP_eV": {"Si and Cr at 400 eV": 4.986, "Si and Cr_pv at 400 eV": 6.016, "Si_sv_GW and Cr_sv_GW at 900 eV": 6.504}, "error_in_%": {"Si and Cr at 400 eV": -21.7, "Si and Cr_pv at 400 eV": -5.6, "Si_sv_GW and Cr_sv_GW at 900 eV": 2.1}}, {"distance_Å": 1.5, "all_electrons_eV": 2.416, "VASP_eV": {"Si and Cr at 400 eV": 2.082, "Si and Cr_pv at 400 eV": 2.549, "Si_sv_GW and Cr_sv_GW at 900 eV": 2.493}}, {"distance_Å": 1.6, "all_electrons_eV": -0.265, "VASP_eV": {"Si and Cr at 400 eV": -0.245, "Si and Cr_pv at 400 eV": -0.059, "Si_sv_GW and Cr_sv_GW at 900 eV": -0.211}}, {"distance_Å": 1.8, "all_electrons_eV": -3.095, "VASP_eV": {"Si and Cr at 400 eV": -3.022, "Si and Cr_pv at 400 eV": -2.955, "Si_sv_GW and Cr_sv_GW at 900 eV": -3.053}}, {"distance_Å": 2.0, "all_electrons_eV": -3.988, "VASP_eV": {"Si and Cr at 400 eV": -3.964, "Si and Cr_pv at 400 eV": -3.896, "Si_sv_GW and Cr_sv_GW at 900 eV": -3.951}}]}, "notes_on_the_results": {"doubts": ["At 0.7 Å a coupled-cluster amplitude is over 0.25, so one determinant describes the pair poorly, and MP2 and CCSD(T) are less sure there."]}, "run_times": ["a free atom's levels in PySCF, in r²SCAN and then Hartree–Fock, to choose its frozen core, 2 runs (1 atoms): 2 to 7 s each on 16 vCPUs (AMD EPYC).", "all-electron runs of a free atom in PySCF: a search of its configurations in r²SCAN, and then LDA, PBE0, ωB97M-V, Hartree–Fock, MP2 and CCSD(T), 2 runs (1 atoms): 12 to 54 s each on 16 vCPUs (AMD EPYC).", "all-electron runs of the pair at each distance in PySCF: a search of its configurations in r²SCAN, and then LDA, PBE0, ωB97M-V, Hartree–Fock, MP2 and CCSD(T) (2 atoms): 7,295 s on 16 vCPUs (Intel Xeon).", "a search of the pair's configurations, in all-electron Hartree–Fock in PySCF (2 atoms): 335 s on 16 vCPUs (AMD EPYC).", "all-electron runs of a free atom in PySCF, from each high-spin filling of its s and d orbitals: r²SCAN, LDA, PBE0, ωB97M-V, Hartree–Fock, MP2 and CCSD(T) (1 atoms): 102 s on 16 vCPUs (AMD EPYC).", "all-electron r²SCAN single points without spin in PySCF, of the pair and its atoms (2 atoms): 98 s on 16 vCPUs (AMD EPYC)."]}